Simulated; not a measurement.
{"step": "CH3O* → CH3* + O*", "face": "Pt(111)", "about": "Part of a network of reactions for the thermal atomic layer deposition of Pt on itself. The slab was cut from the crystal at rev-vdW-DF2's lattice (a = 3.954 Å), and is 6.8 Å thick, with its lowest 50% of atoms held. In rev-vdW-DF2's tests of this slab with Cl, CO and an adatom, a finer k-mesh than the energies' moved an energy of adsorption by up to 0.02 eV (1.5%), a wider cell (where the site was the same) by 0.03 eV (1.7%), and more held layers by 0.04 eV (2.7%), where the percentages are of those energies' mean size.", "method": "Plane-wave PAW DFT in our DFT code. rev-vdW-DF2 made the structures and vibrations, from starts that learned potentials proposed, and r²SCAN+rVV10, optB88-vdW and RPBE are single points on those structures. optB88-vdW is close kin to rev-vdW-DF2, so their agreement shows little, and RPBE has no dispersion, so it binds large fragments too weakly. A star marks what is adsorbed. Each fragment is alone in its cell on a clean face, where a film that grows is crowded and rough. Energies are electronic, with no zero-point energy unless they say so. The slab is Pt76, with its lowest 38 atoms held, in a cell of 1.29 nm² by 22.5 Å, with a dipole correction. Its k-mesh is 2×2 shifted for structures and 3×3 shifted for energies, which are extrapolated from a Gaussian smearing of 0.2 eV. Each energy had a search for lower electronic states. rev-vdW-DF2's also tested for a magnet, and the other methods have spin only where it found one. Wavenumbers are with the slab held still, so by the reduced mass the stretch of a bond to one of its atoms is too low, by up to about half where that atom is much the lighter. Reactants and products are each at their lowest found, and apart, from runs that aren't among those timed here. Atoms count as bonded within 1.22 times the sum of their covalent radii plus 0.1 Å, and hollows of different stacking aren't told apart.", "search": "The learned potential PET-MAD began 18 scans and 40 guesses with the bonds half made, and refined the lowest, which it also tried at 24 other places. Another learned potential climbed from 32 copies of the lowest tops. DFT tried 2 of the lowest paths, and a lower one may exist. Moves between sites and conformers are taken to be faster than the step. One calculator jumped between all these structures, which is the likely cause of any warning on its trajectory's energy.", "known_errors": ["Against 15 barriers of small molecules on Ru, Rh, Ir and NiAl, derived from measurements (three are those of functionals that match molecular beams, one of them RPBE), the mean absolute error was 0.41 eV (46% of the mean size) in rev-vdW-DF2, 0.50 (55%) in r²SCAN+rVV10, 0.35 (39%) in optB88-vdW and 0.16 (18%) in RPBE. On average rev-vdW-DF2 put the 7 from the gas 0.56 eV (77%) too low, the 5 splittings on the surface 0.29 eV (31%) too low and the 3 recombinations 0.28 eV (22%) too high. In rev-vdW-DF2, 29 differences between them of over 0.2 eV (0.87 on average) were 58% off, and 86% had the right sign. So rev-vdW-DF2 missed our pass mark (0.2 eV and 25%, with differences under 50% off and 85% right in sign). RPBE met it. Trends between faces are barely tested. No measured case had a halogen, a precursor or a large ligand, or was on Mo or a silicide.", "A random 162 steps were searched again on PET-MAD alone, about three times as hard and from another seed. In rev-vdW-DF2 its top was over 0.1 eV lower (about 14% of a typical barrier) in 24, and that much higher in 11. Only 10 of the lower ones were converged saddles that lead to the products, and those were at most 0.5 eV lower.", "As a test of the program alone, VASP made r²SCAN+rVV10 single points on the same structures for 1099 steps of smaller fragments without spin. Its barriers differed from our DFT code's by a mean 0.004 eV (0.6% of their mean size), and by at most 0.03."], "outcome": "The top is a saddle that was converged on DFT's forces, with a negative curvature along its mode. DFT relaxations from its two sides gave the structures before and after it. Those could stop at 0.05 eV/Å, so either may be a shelf and no true minimum.", "top_above_the_reactants_eV": {"rev-vdW-DF2": 1.39, "r²SCAN+rVV10": 1.49, "optB88-vdW": 1.4, "RPBE": 1.43, "range": "0.10 eV, 7% of their mean size (0.10 eV without RPBE)"}, "reaction_energy_eV": {"rev-vdW-DF2": -0.29, "r²SCAN+rVV10": -0.35, "optB88-vdW": -0.31, "RPBE": -0.34, "range": "0.06 eV, 19% of their mean size (0.06 eV without RPBE)", "signs": "agree"}, "rates": {"about": "By transition-state theory, at kT/h over the highest in free energy of the top and the two sides, with no tunnelling, diffusion or count of equivalent paths. Where two fragments meet, a constant is per site, and is to be multiplied by both coverages. The adsorbate's atoms vibrate harmonically on a rigid slab, with imaginary modes and those under 50 cm⁻¹ raised to that, which understates the entropy of what is loosely bound.", "°C": [200, 300, 400], "forward": {"rev-vdW-DF2_zero_point_change_to_the_top_eV": -0.09, "rev-vdW-DF2_prefactor_over_the_top_at_300_°C_per_s": "6.0e+12", "log10_rate_constant_per_s": {"rev-vdW-DF2": [-1.1, 1.4, 3.1], "r²SCAN+rVV10": [-2.2, 0.5, 2.4], "optB88-vdW": [-1.2, 1.3, 3.1], "RPBE": [-1.5, 1.1, 2.9], "range": [1.1, 0.9, 0.7], "range_without_RPBE": [1.1, 0.9, 0.7]}}, "backward": {"rev-vdW-DF2_zero_point_change_to_the_top_eV": -0.02, "rev-vdW-DF2_prefactor_over_the_top_at_300_°C_per_s": "3.4e+12", "log10_rate_constant_per_s": {"rev-vdW-DF2": [-5.3, -2.1, 0.1], "r²SCAN+rVV10": [-6.9, -3.5, -1.1], "optB88-vdW": [-5.4, -2.3, 0.0], "RPBE": [-6.1, -2.8, -0.5], "range": [1.6, 1.4, 1.2], "range_without_RPBE": [1.6, 1.4, 1.2]}}}, "in_rev-vdW-DF2": {"apart": {"CH3O*": "O to 3 Pt", "CH3*": "C to 1 Pt", "O*": "O to 3 Pt"}, "along_the_path": {"before": {"eV_against_the_top_on_the_structures_mesh": -1.39, "parting_C1–O5_Å": 1.44, "bonded": "O to 3 Pt"}, "top": {"eV_against_the_top_on_the_structures_mesh": 0.0, "parting_C1–O5_Å": 1.88, "bonded": "C to 1 Pt; O to 3 Pt"}, "after": {"eV_against_the_top_on_the_structures_mesh": -1.45, "parting_C1–O5_Å": 2.72, "bonded": "C to 1 Pt; O to 3 Pt"}}, "at_the_top": {"bonds_to_the_slab_Å": {"C1–Pt(s)": [2.48], "O5–Pt(s)": [2.1, 2.11, 2.12]}, "own_bonds_Å": {"C1–H2": 1.1, "C1–H3": 1.09, "C1–H4": 1.09}, "bader_charge_e": -0.4, "bader_charges_e": {"C1": 0.07, "H2": 0.08, "H3": 0.09, "H4": 0.09, "O5": -0.72}, "work_function_eV": {"clean": 5.95, "with_it": 5.39}, "d_band_centre_of_the_bonded_atoms_when_clean_eV": -2.18, "largest_move_of_a_slab_atom_Å": 0.19, "wavenumbers_cm-1": "565i 93 147 205 260 337 344 755 872 1146 1368 1373 2950 3087 3163", "structure_Å": "C1 0.00 0.00 2.54; H2 -0.63 0.89 2.44; H3 0.98 0.22 2.97; H4 -0.53 -0.87 2.94; O5 0.79 -1.05 1.19; Pt(s) -0.29 0.40 0.11; Pt(s) 0.05 -2.63 0.01; Pt(s) 2.52 -0.80 0.01"}}, "run_times": ["a search for a fragment's poses with the learned potential PET-MAD (81 atoms): 177 s on 16 vCPUs (AMD EPYC).", "a search for a step's saddles with the learned potential PET-MAD (81 atoms): 1,013 s on 16 vCPUs (AMD EPYC).", "rev-vdW-DF2 search for a saddle and its ends in our DFT code, with the learned potential PET-MAD choosing the steps (81 atoms): 885 s on 16 vCPUs (AMD EPYC).", "rev-vdW-DF2 relaxation of a slab in our DFT code (76 atoms): 85 s on 16 vCPUs (Intel Xeon).", "rev-vdW-DF2 single point on a slab in our DFT code, with a search for lower electronic states, 3 runs (76 to 81 atoms): 46 to 670 s each on 16 vCPUs (AMD EPYC, Intel Xeon).", "r²SCAN+rVV10 single point on a slab in our DFT code, with a search for lower electronic states, 2 runs (76 to 81 atoms): 208 to 701 s each on 16 vCPUs (AMD EPYC, Intel Xeon).", "optB88-vdW single point on a slab in our DFT code, with a search for lower electronic states, 2 runs (76 to 81 atoms): 71 to 155 s each on 16 vCPUs (AMD EPYC, Intel Xeon).", "RPBE single point on a slab in our DFT code, with a search for lower electronic states, 2 runs (76 to 81 atoms): 46 to 78 s each on 16 vCPUs (AMD EPYC).", "searches for saddles and their ends with a learned potential, and not DFT (81 atoms): 5 s on one shared H100.", "rev-vdW-DF2 force constants of an adsorbate by finite differences in our DFT code (81 atoms): 1,023 s on 16 vCPUs (Intel Xeon)."]}